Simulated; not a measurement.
{"film": "amorphous Zn₂SiO₄", "guest": "Pd", "charge": "0", "method": "Plane-wave PAW DFT in our DFT code, at Γ, in fixed periodic cells with one added atom of the guest. Many starts were proposed by a learned potential, and r²SCAN found every structure here, with a cutoff of 330 eV, coarse grids and a held total spin. Energies are single points at those structures, with a free spin and the program's search for lower electronic states, in r²SCAN, r²SCAN+rVV10 and PBEsol at 570 eV, and in HSE06 and DD-PBE0 at 510 eV. (The cutoffs are smooth, and the program's warnings quote their upper ends, 10% higher.) Another method may prefer another site, spin or path than r²SCAN's. DD-PBE0 is PBE0 with 1/ε∞ of exact exchange, here 0.32. A full shell with a wide gap was tested for a magnetic state only in r²SCAN. There is no spin–orbit coupling, and no thermal or zero-point term. A cell's highest filled and lowest empty Kohn–Sham levels are given where they lie at the guest, shifted for its images, which can put them outside the gap.", "cells": "The film is modelled by 5 periodic cells, with no surface, which were chosen from 8 for a low energy and a wide gap. They were quenched from the melt, with springs to keep hot anions from pairing: 5 by the learned potential NEP89, under 1 GPa, at a median of about 8 K/ps. The learned potential PET-MAD-S 1.6 then annealed each briefly and kept whichever of 320 or more local disturbances lowered it, and r²SCAN+rVV10 relaxed it to zero stress. This record uses 2 of them.", "check_against_measurements": "This film and charge haven't been checked. In the method's main check, which it missed, singly charged ions' barriers in SiO₂ and As₂Se₃ were about a quarter too low. Six looser comparisons were from 56% too low to 31% too high, and four disputed or doubtful measurements were missed by factors of 2 to 9.", "known_errors": "Cells' barriers scatter by a median 21% of their mean. A missed chain leaves a barrier too high, and a missed site too low. Searched twice as hard from another seed, 11 barriers under 2.8 eV moved by a mean of 7% (37% at worst). Higher ones are usually too high: 11 moved by a mean of 12% (39% at worst), mostly downwards. The RPA, at r²SCAN's structures, differed from 113 full shells' barriers by a mean of 4%, and VASP's r²SCAN from 14 barriers by 1%. In cells four times as large, 9 barriers at charge +1 moved by a mean of 1.4%, and 3 other saddles weren't found again. Real films have rarer and deeper traps, and other defects, than a few small cells do.", "film_alone": {"atoms_in_a_cell": {"O": 64, "Si": 16, "Zn": 32}, "density_g_per_cm3": 4.56, "r²SCAN_permittivity_at_Γ_as_a_median_of_three_cells": {"static": 9.92, "optical": 3.15}, "gap_at_Γ_eV": {"r²SCAN": 2.85, "r²SCAN+rVV10": 2.79, "PBEsol": 2.27, "HSE06": 4.15, "DD-PBE0": 5.62}}, "definitions": "A cell's barrier is the highest top on the lowest chain of hops found that takes the guest from its lowest site to a site at least 10 Å away, and counts from the lowest site. The search, in r²SCAN, pulled the guest from the low sites in many directions, ran elastic bands between some of them, converged the saddles that mattered, and relaxed to both sides of each. The other methods were run only at the first site and r²SCAN's one or two highest tops, so they can miss their own highest. It's that atom's own barrier, with no field and no other defect. The charge is the whole cell's, and the barrier has no correction for its images. The film's strain energy is that of its atoms as they stand, with the guest taken away, over the untouched film. Its lasting change compares the last site with the first, each emptied and relaxed. Two of the film's atoms count as bonded up to 0.33 Å over their covalent radii's sum, unless both are Si, Ge, B or P and they share two or more N, O or C neighbours. A bond is listed as broken or made only if their distance also changes by over 0.5 Å, and a metal's contacts with metals, Si or Ge aren't listed.", "this_charge's_mean_energy_over_the_stablest_at_mid-gap_eV": {"r²SCAN": 0.2, "HSE06": 0.78}, "mean_barrier_eV": {"r²SCAN": 1.88, "r²SCAN+rVV10": 1.89, "PBEsol": 1.81, "HSE06": 1.94, "DD-PBE0": 1.94}, "methods_spread_percent_of_r²SCAN's": 7, "methods_agree_on_the_cells'_order": true, "rates": {"about": "log₁₀ of the rate a second of such a move, from each method's mean barrier, with an assumed prefactor of 10¹³ a second, no field, and the film and the charge unchanged. An error of 0.2 eV is 1.5 powers of ten at 400 °C.", "100 °C": {"r²SCAN": -12.4, "r²SCAN+rVV10": -12.5, "PBEsol": -11.4, "HSE06": -13.2, "DD-PBE0": -13.2, "r²SCAN's_slowest_and_fastest_cells": [-13.6, -11.1]}, "400 °C": {"r²SCAN": -1.1, "r²SCAN+rVV10": -1.2, "PBEsol": -0.6, "HSE06": -1.5, "DD-PBE0": -1.5, "r²SCAN's_slowest_and_fastest_cells": [-1.7, -0.4]}}, "by_cell": {"cell 1": {"search": "322 pulls and 7 bands met 139 sites and 27 converged saddles, in 8,938 force calls, of which the last 4,069 gained little or nothing.", "barrier_eV": {"r²SCAN": 1.97, "r²SCAN+rVV10": 1.99, "PBEsol": 1.92, "HSE06": 2.03, "DD-PBE0": 2.0}, "r²SCAN": {"lowest_site": {"film's_bonds_changed": "none", "neighbours_Å": "O 2.09, O 2.14, Zn 2.41", "guest's_Bader_charge_e": 0.14, "cell's_moment_μB": 0, "highest_filled_level": {"over_the_film's_valence_edge_eV": 1.44, "share_on_the_guest": 0.71}, "film's_strain_energy_eV": 0.45, "atoms_within_3.6_Å_of_the_guest_xyz": "O 0.74 -0.15 -1.95; O -1.32 0.28 1.66; Zn -1.17 -2.06 -0.47; Si 0.70 1.42 -2.34; Si -2.73 0.22 0.81; O -2.64 1.03 -0.60; O 1.54 1.47 2.17; O 1.67 2.23 -1.31; O 1.78 -2.57 -0.01; O 3.18 -0.14 0.80; O -2.94 -1.38 0.58; Zn -0.37 1.32 3.01; Zn 3.06 1.02 -0.73; O 1.56 -1.11 2.73; Si 2.49 0.15 2.24; O -0.91 -2.94 1.38; O -0.75 2.11 -2.53; O -0.43 3.30 0.58; O -1.67 -1.64 -2.46; Zn 1.10 -2.76 1.79; Zn -1.73 2.88 -0.95"}, "highest_top": {"distance_from_the_lowest_site_Å": 9.8, "film's_bonds_changed_since_then": {"broken": {"Zn–O": 10}, "made": {"Zn–O": 7}}, "neighbours_Å": "O 2.14, O 2.17, Zn 2.42, Zn 2.46, Zn 2.46, Zn 3.10", "guest's_Bader_charge_e": 0.05, "cell's_moment_μB": 0, "highest_filled_level": {"over_the_film's_valence_edge_eV": 1.28, "share_on_the_guest": 0.72}, "film's_strain_energy_eV": 1.29, "atoms_within_3.6_Å_of_the_guest_xyz": "O 0.02 1.58 -1.43; O -1.03 -1.90 0.19; Zn -1.78 1.58 0.41; Zn 0.96 -2.20 -0.53; Zn 1.89 0.98 -1.24; O -1.97 0.36 1.94; Si -2.28 -1.61 -0.88; O 1.90 -0.99 -2.01; Zn -1.22 -1.66 2.10; O -2.84 -0.11 -0.81; O 1.94 2.28 0.23; Zn 2.34 1.13 1.71; O -0.66 3.15 0.95; O 1.83 -2.53 1.26; O -1.65 -1.86 -2.37; O 3.30 -0.39 1.14; Si -0.46 1.88 -2.94; O 0.90 1.42 3.13"}, "hops": [{"top_eV": 1.38, "top_is": "the highest point of a pull or a band, as no saddle converged", "neighbours_at_the_top_Å": "O 2.11, O 2.12, Zn 2.44, O 2.45, Zn 2.48", "next_site_eV": 1.12, "neighbours_there_Å": "O 2.06, O 2.14, O 2.38, Zn 2.43, Zn 2.45", "guest_moves_Å": 2.2, "film's_largest_move_Å": 1.0}, {"top_eV": 1.61, "neighbours_at_the_top_Å": "O 2.05, O 2.30, O 2.38, Zn 2.42, O 2.49, Zn 2.53", "next_site_eV": 0.74, "neighbours_there_Å": "O 1.99, O 2.17, O 2.36, Zn 2.37, Zn 2.43, O 2.58", "guest_moves_Å": 1.0, "film's_largest_move_Å": 0.9}, {"top_eV": 1.36, "neighbours_at_the_top_Å": "Zn 2.35, O 2.36, O 2.42, Zn 2.60, Zn 2.62, Zn 2.98", "next_site_eV": 0.64, "neighbours_there_Å": "O 2.04, O 2.19, Zn 2.34, Zn 2.36, O 2.42", "guest_moves_Å": 1.3, "film's_largest_move_Å": 1.5, "lesser_sites_passed": 1}, {"top_eV": 0.93, "top_is": "the highest point of a pull or a band, as no saddle converged", "neighbours_at_the_top_Å": "O 2.02, O 2.31, Zn 2.36, Zn 2.40, O 2.57", "next_site_eV": 0.4, "neighbours_there_Å": "O 1.97, O 2.08, Zn 2.43, Zn 2.53", "guest_moves_Å": 1.0, "film's_largest_move_Å": 0.7}, {"top_eV": 1.97, "neighbours_at_the_top_Å": "O 2.18, O 2.38, O 2.38, Zn 2.45, Si 2.56", "next_site_eV": 0.95, "neighbours_there_Å": "O 2.47, O 2.48, Zn 2.56, Zn 2.61, Zn 2.69, Zn 2.76, Zn 3.03", "guest_moves_Å": 4.2, "film's_largest_move_Å": 1.3, "lesser_sites_passed": 4}, {"top_eV": 1.97, "neighbours_at_the_top_Å": "O 2.14, O 2.17, Zn 2.42, Zn 2.46, Zn 2.46, Zn 3.10", "next_site_eV": 1.4, "neighbours_there_Å": "O 1.99, O 2.06, Zn 2.41, Zn 2.51", "guest_moves_Å": 2.4, "film's_largest_move_Å": 0.7}], "film's_bonds_changed_at_the_end": {"broken": {"Zn–O": 8}, "made": {"Zn–O": 6}}, "lasting_change_in_the_film_eV": 0.0}}, "cell 2": {"search": "262 pulls and 9 bands met 103 sites and 25 converged saddles, in 7,929 force calls, of which the last 4,246 gained little or nothing.", "barrier_eV": {"r²SCAN": 1.79, "r²SCAN+rVV10": 1.78, "PBEsol": 1.7, "HSE06": 1.86, "DD-PBE0": 1.89}, "r²SCAN": {"lowest_site": {"film's_bonds_changed": "none", "neighbours_Å": "O 2.06, O 2.12, Zn 2.33", "guest's_Bader_charge_e": 0.14, "cell's_moment_μB": 0, "highest_filled_level": {"over_the_film's_valence_edge_eV": 1.14, "share_on_the_guest": 0.73}, "film's_strain_energy_eV": 0.85, "atoms_within_3.6_Å_of_the_guest_xyz": "O 0.15 -1.77 -1.04; O 0.41 1.92 0.79; Zn 1.70 1.17 -1.08; Si 1.03 1.62 2.27; O -2.39 1.12 1.50; Zn -1.42 2.60 0.69; O 0.09 0.59 3.09; Zn -1.66 -0.19 2.76; Zn 1.35 -2.94 0.26; O -3.27 -0.41 -0.51; O 1.27 -2.36 2.03; Si -0.89 -3.02 -1.26; O 2.48 0.90 2.17; O 1.06 1.56 -2.92; O 2.90 -0.37 -1.90; Zn 1.56 -1.84 -2.56; O -1.50 0.55 -3.22"}, "highest_top": {"distance_from_the_lowest_site_Å": 5.6, "film's_bonds_changed_since_then": {"broken": {"Zn–O": 1}, "made": {"Zn–O": 1}}, "neighbours_Å": "O 2.10, O 2.36, Zn 2.43, Zn 2.46, O 2.47, Zn 2.63", "guest's_Bader_charge_e": 0.11, "cell's_moment_μB": 0, "highest_filled_level": {"over_the_film's_valence_edge_eV": 1.6, "share_on_the_guest": 0.77}, "film's_strain_energy_eV": 1.91, "atoms_within_3.6_Å_of_the_guest_xyz": "O 0.62 -0.17 2.00; O 1.12 -0.48 -2.03; Zn -0.23 2.41 -0.26; Zn -1.29 -0.68 1.98; O -1.82 1.07 -1.29; Zn -0.78 -0.11 -2.51; O 2.78 0.20 0.56; Si 2.16 -0.55 1.88; O -1.84 -1.57 -1.89; O -1.66 1.11 2.70; O -3.11 -1.12 0.93; Si 2.13 -1.74 -2.07; O -0.19 3.09 1.50; O -0.69 -2.58 2.21; Zn 1.80 1.23 -2.73; O 1.64 -2.92 -1.06; O 1.31 2.82 -1.75"}, "hops": [{"top_eV": 1.34, "neighbours_at_the_top_Å": "O 2.10, O 2.46, Zn 2.49, O 2.54, Zn 2.68", "next_site_eV": 0.34, "neighbours_there_Å": "O 2.00, O 2.03, Zn 2.48, Zn 2.55, Zn 3.11", "guest_moves_Å": 3.4, "film's_largest_move_Å": 0.6, "lesser_sites_passed": 1}, {"top_eV": 1.1, "neighbours_at_the_top_Å": "O 2.33, Zn 2.37, O 2.39, O 2.46, O 2.49, Zn 2.75, Zn 2.79, Zn 2.87", "next_site_eV": 0.71, "neighbours_there_Å": "O 2.08, O 2.18, Zn 2.50, Zn 2.50, Zn 2.52, Zn 2.56", "guest_moves_Å": 2.2, "film's_largest_move_Å": 0.5, "lesser_sites_passed": 1}, {"top_eV": 1.79, "neighbours_at_the_top_Å": "O 2.10, O 2.36, Zn 2.43, Zn 2.46, O 2.47, Zn 2.63", "next_site_eV": 1.24, "neighbours_there_Å": "O 2.04, O 2.06, O 2.51, Zn 2.52, Zn 2.60", "guest_moves_Å": 3.0, "film's_largest_move_Å": 1.4, "lesser_sites_passed": 1}, {"top_eV": 1.62, "neighbours_at_the_top_Å": "O 2.14, O 2.28, Zn 2.48, O 2.58, Zn 2.60, Zn 2.69, Zn 2.92", "next_site_eV": 0.77, "neighbours_there_Å": "O 2.10, O 2.14, Zn 2.38, O 2.46, Zn 2.77", "guest_moves_Å": 2.4, "film's_largest_move_Å": 1.1, "lesser_sites_passed": 4}, {"top_eV": 1.58, "neighbours_at_the_top_Å": "O 2.25, O 2.41, O 2.46, Zn 2.48, O 2.48, Zn 2.61, Zn 2.63", "next_site_eV": 0.9, "neighbours_there_Å": "O 1.99, O 2.09, Zn 2.35, O 2.45", "guest_moves_Å": 1.8, "film's_largest_move_Å": 1.8, "lesser_sites_passed": 3}, {"top_eV": 1.58, "neighbours_at_the_top_Å": "O 2.03, Zn 2.37, O 2.44, O 2.49", "next_site_eV": 0.44, "neighbours_there_Å": "O 2.04, O 2.12, Zn 2.33", "guest_moves_Å": 2.1, "film's_largest_move_Å": 1.2, "lesser_sites_passed": 1}], "film's_bonds_changed_at_the_end": {"broken": {"Zn–O": 3}, "made": {"Zn–O": 2}}, "lasting_change_in_the_film_eV": 0.0}}}, "run_times": ["further relaxations at one charge, in r²SCAN at the searches' cutoff, in our DFT code, 2 runs (113 atoms): 78 to 79 s each on one H100.", "a stretch of the search for hops, in r²SCAN at the searches' cutoff, in our DFT code, 2 runs (113 atoms): 1,067 to 1,070 s each on one H100.", "single points in r²SCAN, with the search for lower states, in our DFT code, 6 runs (112 to 113 atoms): 175 to 724 s each on 8 vCPUs (AMD EPYC 9755).", "single points in r²SCAN, then r²SCAN+rVV10, then PBEsol, with the search for lower states, in our DFT code, 6 runs (113 atoms): 211 to 327 s each on 8 vCPUs (AMD EPYC 9755).", "single points in HSE06, then DD-PBE0, with the search for lower states, in our DFT code, 6 runs (113 atoms): 30 to 65 s each on one H100.", "relaxations of the film with the guest taken out, in r²SCAN at the searches' cutoff, in our DFT code, 2 runs (112 atoms): 233 to 835 s each on 4 vCPUs (AMD EPYC 9755).", "bands that could complete a lower chain, in r²SCAN at the searches' cutoff, in our DFT code (113 atoms): 27 s on one H100."]}